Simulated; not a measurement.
{"formula": "Ba2La2ZnW2O12", "space_group": "R-3", "property": "effective masses", "method": {"name": "r²SCAN without spin–orbit coupling or phonons, as the bare bands' conductivity masses, averaged over each edge's carriers at 300 K", "program": "The DFT code and BoltzTraP2 26.3.1"}, "notes": ["A carrier's mass is the harmonic mean over directions.", "The distance to the next band is the least at one k-point, among the states within 0.1 eV of the edge.", "Spin–orbit coupling on its heavy atoms can change the masses markedly.", "Coordinates of k are in the reciprocal axes of the conventional cell.", "The remaining notes are on the crystal's structure and ground state.", "In a wide-gap oxide of Ti, V, Nb, Ta, Mo or W, the gap in r²SCAN is typically 0 to 15% below the measured edge of absorption, by our tests."], "caution": "Some of these results are doubtful; see the notes after them.", "values": {"electron_mass_mₑ": 3.3, "electron_masses_by_direction_mₑ": {"in the ab plane": 2.3, "along c": 30}, "electron_density_of_states_mass_mₑ": 9.2, "effective_density_of_conduction_states_at_300_K_per_cm3": 7e+20, "conduction_bottom_at": "near k = (0, 0.52, 0.17)", "distance_to_the_next_conduction_band_eV": 0.05, "hole_mass_mₑ": 5.3, "hole_masses_by_direction_mₑ": {"in the ab plane": 3.7, "along c": 34}, "hole_density_of_states_mass_mₑ": 14, "effective_density_of_valence_states_at_300_K_per_cm3": 1.4e+21, "valence_top_at": "zone-boundary point k = (0.5, 0, 0.5)", "distance_to_the_next_valence_band_eV": 0.0}, "structure": {"cell": {"a": 5.697, "c": 27.468}, "sites": [["Ba", "6c", 0, 0, 0.1337], ["La", "6c", 0, 0, 0.293], ["Zn", "3a", 0, 0, 0], ["W", "6c", 0, 0, 0.4184], ["O", "18f", 0.0084, 0.4662, 0.1175], ["O", "18f", 0.0282, 0.4478, 0.295]], "relaxed_in": "r²SCAN", "starting_structure": "a calculated one from the Open Quantum Materials Database"}, "ground_state": {"method": "r²SCAN", "program": "dft", "energy_above_hull_meV_per_atom": 4, "magnetic_order": "none"}, "notes_on_the_results": {"notes": ["The valence band comes within 0.02 eV of its top at a point near k = (0, 0.52, 0.17) too.", "HSE06 puts the conduction bottom at zone-boundary point k = (0.5, 0, 0.5), so the electrons' masses may differ from these."], "on_the_method": {"known_error": "We have no test on bands as narrow as its electrons' and holes', whose masses depend strongly on the functional, and whose real carriers often hop as small polarons."}}, "run_times": {"this_property": ["r²SCAN single point with band energies, 5 runs (19 atoms, 32 k-points): from 5 s (bands at 42 k-points) to 42 s (bands at 320 k-points) on 16 vCPUs (AMD EPYC), summing to 1.9 min.", "r²SCAN single point with band energies (19 atoms, 32 k-points, bands at 1 k-point): 4 s on 4 vCPUs (AMD EPYC).", "BoltzTraP2, band interpolation and Boltzmann transport (19 atoms, 11 bands, 563 irreducible k-points): 9 s on 4 vCPUs (AMD EPYC).", "Together these used 31 vCPU-minutes."]}}